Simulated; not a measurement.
{"formula": "VRh4Zn2Ga", "space_group": "P4/mmm", "property": "electric field gradients and quadrupole couplings", "method": {"name": "r²SCAN", "program": "dft", "known_error": "In our tests on 74 crystals, 83 quadrupole couplings of various elements lay typically 10% from the measured ones, and within 25% four times in five, though small ones can be far off."}, "notes": ["The gradients are for atoms at rest. Vzz is the tensor's principal value of largest size. A coupling is the size of eQVzz/h, for the isotope's tabulated quadrupole moment Q (Stone, IAEA, INDC(NDS)-0833, 2021). A site's number counts its element's sites in the structure's order."], "caution": "Some of these results are doubtful; see the notes after them.", "structure": {"cell": {"a": 4.197, "c": 6.053}, "sites": [["V", "1a", 0, 0, 0], ["Rh", "4i", 0, 0.5, 0.2491], ["Zn", "1b", 0, 0, 0.5], ["Zn", "1c", 0.5, 0.5, 0], ["Ga", "1d", 0.5, 0.5, 0.5]], "relaxed_in": "r²SCAN", "starting_structure": "a calculated one from the Open Quantum Materials Database"}, "values": {"sites": {"V": {"Vzz_1e21_V_per_m2": 1.01, "asymmetry": 0.0, "isotope": "51V", "quadrupole_coupling_size_MHz": 1.28, "highest_NQR_line_MHz": 0.273}, "Rh": {"Vzz_1e21_V_per_m2": 3.28, "asymmetry": 0.73}, "Zn1": {"Vzz_1e21_V_per_m2": -1.35, "asymmetry": 0.0, "isotope": "67Zn", "quadrupole_coupling_size_MHz": 3.97, "highest_NQR_line_MHz": 1.19}, "Zn2": {"Vzz_1e21_V_per_m2": 1.69, "asymmetry": 0.0, "isotope": "67Zn", "quadrupole_coupling_size_MHz": 4.99, "highest_NQR_line_MHz": 1.5}, "Ga": {"Vzz_1e21_V_per_m2": -0.47, "asymmetry": 0.0, "Vzz_axis": "along c", "isotope": "69Ga", "quadrupole_coupling_size_MHz": 1.96, "highest_NQR_line_MHz": 0.978}}}, "ground_state": {"method": "r²SCAN", "program": "dft", "energy_above_hull_meV_per_atom": 0, "magnetic_order": "none"}, "notes_on_the_results": {"notes": ["By Löwdin's projections, Ga's p orbital along the axis of Vzz holds 0.86 electrons, and the two across it 0.87 each on average. These counts move charge from anions to cations, so they compare only between sites with like neighbours, and to about 0.03 electron. In our tests an imbalance of under 0.2 electron followed the gradient poorly.", "At V, Rh, Zn1 and Zn2, a coarser mesh of k-points may change the gradient by up to a quarter, or by 0.04 × 10²¹ V/m² where it is small."]}, "run_times": {"this_property": ["r²SCAN single point with electric field gradients (8 atoms, 3,528 k-points): 16 s on 16 vCPUs (AMD EPYC).", "r²SCAN single point with electric field gradients (8 atoms, 1,694 k-points): 28 s on 4 vCPUs (AMD EPYC).", "r²SCAN single point (8 atoms, 810 k-points): 24 s on 4 vCPUs (AMD EPYC).", "Together these used 7.7 vCPU-minutes."]}}